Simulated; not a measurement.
{"formula": "Cs2ZrCl6", "space_group": "Fm-3m", "property": "Seebeck coefficient against doping and temperature", "of": {"carriers": "holes"}, "method": {"name": "Boltzmann equation at a constant relaxation time, on HSE06's bands with spin–orbit coupling, as our own script fitted them to its levels and r²SCAN's", "program": "The DFT code and BoltzTraP2 26.3.1", "known_error": "In our only tests with gaps over 1 eV in r²SCAN, on three oxides and TiCoSb, whose gaps reach 2.2 eV, it fell short of all 14 measured coefficients, typically by a third."}, "notes": ["BoltzTraP2 interpolated the bands from 33 k-points that symmetry leaves distinct, and misses further points near the edges by about 1 meV.", "Each mass is that of one parabolic band with as many holes and the same conductivity or Seebeck coefficient.", "While one sign of carrier conducts, the coefficient depends on how the relaxation time changes with energy, and not on its length. The second set of values has scattering in proportion to the density of states, which in doped crystals missed measurements by more, nearly always falling short, and sometimes had the wrong sign.", "Doping only moves the Fermi level in the static crystal's bands, which is crude at 10²¹ per cm³. Phonon drag and polarons are left out, and whether the crystal can be so doped or so heated isn't calculated.", "The remaining notes are on the crystal's structure and ground state.", "The gap of a halide in r²SCAN+rVV10 is typically 25 to 35% too narrow, by our tests."], "caution": "Some of these results are doubtful; see the notes after them.", "values": {"net_doping_per_cm3": [1e+18, 1e+19, 1e+20, 1e+21], "seebeck_coefficient_microvolt_per_K": {"300 K": [735, 537, 341, 153], "600 K": [804, 606, 407, 211], "900 K": [842, 644, 445, 248]}, "seebeck_coefficient_with_scattering_by_density_of_states_microvolt_per_K": {"300 K": [668, 470, 280, 122], "600 K": [762, 563, 366, 174], "900 K": [806, 607, 409, 213]}, "conductivity_over_relaxation_time_1e18_per_ohm_m_s": {"300 K": [0.012, 0.12, 1.1, 11], "600 K": [0.0097, 0.097, 0.96, 9.2], "900 K": [0.0078, 0.078, 0.78, 7.5]}, "fermi_level_below_the_valence_band_top_eV": {"300 K": [-0.15, -0.09, -0.03, 0.05], "600 K": [-0.36, -0.25, -0.12, 0.01], "900 K": [-0.6, -0.42, -0.24, -0.05]}, "conductivity_mass_in_electron_masses": {"300 K": [2.4, 2.4, 2.5, 2.6], "600 K": [2.9, 2.9, 2.9, 3.1], "900 K": [3.6, 3.6, 3.6, 3.8]}, "seebeck_mass_in_electron_masses": {"300 K": [6.5, 6.5, 6.5, 6.3], "600 K": [5.5, 5.5, 5.5, 5.3], "900 K": [5.0, 5.0, 4.9, 4.8]}, "highest_power_factor_over_relaxation_time_1e10_W_per_m_K2_s": {"300 K": 26, "600 K": 41, "900 K": 46}, "doping_at_that_power_factor_per_cm3": {"300 K": 9e+20, "600 K": 1e+21, "900 K": 1e+21}, "seebeck_coefficient_at_that_power_factor_microvolt_per_K": {"300 K": 162, "600 K": 211, "900 K": 248}, "gap_of_these_bands_eV": 4.92}, "structure": {"cell": {"a": 10.312}, "sites": [["Cs", "8c", 0.25, 0.25, 0.25], ["Zr", "4a", 0, 0, 0], ["Cl", "24e", 0.24, 0, 0]], "relaxed_in": "r²SCAN+rVV10", "starting_structure": "a measured one from the Crystallography Open Database"}, "ground_state": {"method": "r²SCAN+rVV10", "program": "dft", "energy_above_hull_meV_per_atom": 0, "magnetic_order": "none"}, "notes_on_the_results": {"notes": ["The bands are r²SCAN's, corrected by a fit to HSE06's own levels at 32 k-points. Near the edges the fit misses a point that is left out of it by about 2 meV, on average.", "The bands have a gap of 4.92 eV, against a gap of 4.03 eV in r²SCAN with spin–orbit coupling.", "Within 0.3 eV of their top, the valence bands have maxima at Γ (one valley, shared by 2 bands), at Γ (one valley, 0.07 eV lower) and at Γ (one valley, shared by 2 bands, 0.12 eV lower).", "The highest power factor is sought among the dopings of 10¹⁷ to 10²¹ per cm³ that give the coefficient the carriers' own sign, and leave the Fermi level within 0.5 eV of the gap. At 600 and 900 K it is still rising at one of those limits."]}, "run_times": {"this_property": ["r²SCAN single point, 2 runs (9 atoms): 5 s (4×4×4 k-mesh) and 6 s (5×5×5 k-mesh) on 4 vCPUs (AMD EPYC).", "r²SCAN single point with band energies, 2 runs (9 atoms, 4×4×4 k-mesh): 6 s (bands at 6 k-points) and 8 s (bands at 21 k-points) on 4 vCPUs (AMD EPYC).", "r²SCAN+SOC single point with band energies, 2 runs (9 atoms, 4×4×4 k-mesh): 9 s (bands at 10 k-points) and 16 s (bands at 43 k-points) on 16 vCPUs (AMD EPYC).", "r²SCAN+SOC single point with band energies, 2 runs (9 atoms, 4×4×4 k-mesh, bands at 4 k-points): 8 to 11 s each on 4 vCPUs (AMD EPYC).", "Gaussian-process model of a hybrid's correction to the bands, 3 runs: 1 s each on 4 vCPUs, summing to 3 s.", "HSE06+SOC single point with band energies, 2 runs (9 atoms, 3×3×3 k-mesh, light settings): 58 s (bands at 10 k-points) and 68 s (bands at 18 k-points) on 16 vCPUs (AMD EPYC).", "BoltzTraP2, band interpolation and Boltzmann transport (9 atoms, 12 bands, 33 irreducible k-points): 6 s on 4 vCPUs (AMD EPYC).", "BoltzTraP2, band interpolation and search for valleys (9 atoms, 12 bands, 33 irreducible k-points): 3 s on 4 vCPUs (AMD EPYC).", "Together these used 44 vCPU-minutes."]}}